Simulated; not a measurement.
{"material": "amorphous Si₆₅Ge₁₅B₁₁La₉ oxide", "nominal_atomic_percent": {"B": 3.79, "Ge": 5.17, "La": 3.1, "O": 65.52, "Si": 22.41}, "how_its_cells_were_made": "The learned potential PET-MAD-S 1.6 cooled 6 melts of about 100 atoms (starting temperature 3700 to 4500 K) at 100 to 120 K/ps, with its pressure corrected to DFT's, to 45% of their starting temperature, and then to 300 K in a few ps. VASP, in r²SCAN+rVV10 without spin, then relaxed each glass's atoms and volume at 0 K. Springs kept the hot anions from pairing. So fast a quench leaves more disorder than a real glass has, and the composition may really crystallise or unmix.", "cell": "Number 6 of 6. One cell's values scatter about the glass's.", "atoms_in_the_cell": {"B": 4, "Ge": 5, "La": 4, "O": 68, "Si": 23}, "structure": {"method": "A learned potential's quench, last relaxed in r²SCAN+rVV10 by our DFT code.", "cubic_cell_side_angstrom": 11.583, "positions_angstrom": {"B": [[7.48, 4.49, 0.77], [6.26, 10.41, 10.09], [0.64, 2.56, 6.24], [9.01, 10.86, 7.88]], "Ge": [[3.17, 3.31, 7.15], [6.12, 2.71, 2.29], [7.1, 0.54, 4.18], [6.91, 7.15, 1.86], [9.43, 6.99, 8.87]], "La": [[0.84, 0.06, 8.31], [4.76, 11.26, 7.08], [3.41, 9.78, 10.6], [10.72, 11.42, 4.31]], "O": [[0.51, 9.15, 2.19], [6.28, 1.01, 2.69], [7.36, 3.58, 6.15], [11.37, 4.8, 0.4], [6.11, 1.91, 7.88], [8.76, 0.93, 4.2], [0.26, 2.06, 7.4], [0.7, 7.29, 0.23], [5.34, 11.16, 9.5], [2.21, 2.9, 10.13], [2.89, 10.13, 8.01], [4.53, 2.99, 1.6], [10.01, 6.94, 4.45], [10.11, 7.55, 7.39], [11.41, 11.51, 1.5], [11.57, 4.89, 4.62], [5.91, 9.05, 10.27], [11.58, 2.18, 0.23], [2.38, 10.51, 0.89], [7.04, 5.42, 1.69], [3.54, 0.15, 5.21], [2.47, 9.36, 4.76], [7.65, 5.78, 4.76], [9.4, 0.75, 11.47], [2.69, 7.71, 1.83], [7.97, 7.76, 3.07], [1.53, 11.3, 3.34], [10.21, 10.2, 7.88], [0.97, 11.38, 5.79], [2.95, 7.71, 6.78], [2.44, 8.08, 9.44], [5.26, 7.54, 2.23], [8.89, 0.29, 8.79], [10.59, 6.52, 10.05], [7.37, 1.81, 10.22], [6.54, 3.58, 3.75], [10.56, 9.44, 5.43], [11.4, 2.39, 5.07], [3.21, 1.74, 8.01], [1.95, 3.61, 1.39], [1.0, 7.23, 5.16], [5.82, 9.33, 6.67], [7.5, 7.97, 0.46], [8.01, 8.22, 5.65], [9.22, 3.76, 4.21], [8.38, 8.23, 9.55], [6.42, 6.52, 10.08], [7.45, 10.78, 10.65], [8.43, 5.57, 8.64], [8.05, 10.6, 6.95], [8.06, 4.82, 11.16], [6.35, 4.04, 9.28], [3.77, 5.35, 2.25], [1.83, 3.29, 6.04], [4.73, 2.19, 10.15], [3.62, 4.73, 11.25], [4.66, 3.4, 6.25], [0.41, 6.59, 2.71], [0.72, 8.95, 7.52], [6.16, 1.28, 5.5], [1.38, 5.43, 10.01], [7.27, 3.17, 1.06], [3.28, 4.53, 8.43], [0.01, 11.45, 10.4], [3.52, 7.02, 4.25], [2.69, 0.33, 10.06], [6.97, 10.41, 4.54], [11.18, 3.24, 2.56]], "Si": [[1.07, 7.69, 1.74], [10.82, 3.57, 4.1], [0.35, 3.46, 1.13], [7.08, 7.94, 10.48], [2.51, 7.83, 5.23], [2.27, 8.61, 7.95], [11.53, 6.45, 4.25], [2.21, 10.98, 4.83], [0.21, 6.0, 10.96], [3.25, 1.74, 9.69], [7.19, 9.58, 5.94], [7.74, 4.18, 4.68], [6.09, 2.63, 6.4], [8.33, 0.52, 10.3], [7.32, 5.2, 9.76], [11.03, 0.66, 0.06], [3.47, 4.15, 1.21], [10.8, 8.97, 6.92], [6.15, 2.45, 9.42], [8.43, 7.18, 4.51], [2.65, 4.46, 9.95], [3.83, 6.9, 2.66], [1.18, 10.62, 1.88]]}}, "density": {"method": "The volume that VASP's r²SCAN+rVV10 gave after the learned potential's quench.", "known_error": "It was 4% from the measured density (root mean square) in 45 oxide glasses and dense films.", "g_per_cm3": 2.88}, "thermal_conductivity": {"method": "Calculated by the harmonic theory of Allen and Feldman, in r²SCAN+rVV10 without spin, by our plane-wave PAW DFT code. That relaxed the cell's atoms again at its volume, to 0.003 eV/Å, and found its force constants by perturbation theory, at 500 eV and Γ. They were interpolated to 4×4×4 wavevectors, with the long-ranged forces of the Born charges. A mode's diffusivity sums its couplings to the others by the heat flux, and we gave that sum's delta function a Gaussian's standard deviation of 1.4 meV, which is four spacings of the lower half of the modes. The modes have Bose–Einstein statistics, and the structure is frozen at every temperature. Anharmonicity, the long free paths of sound waves, any electrons' heat and a film's interfaces are left out.", "known_error": "It usually reads low, and it failed its check on films. For about 55 bulk oxide glasses at room temperature, it gave a median 0.8 of the measured value, and 0.65 to 1.1 for eight in ten. About a quarter of those were measured as diffusivities, which we multiplied by our own heat capacities. For 19 oxide and nitride films the median was 0.8 too, but that range was 0.5 to 1.6, and it predicted the changes between one laboratory's films no better than assuming none. In–Zn and In–Ga–Zn oxides read 0.45 to 0.75, and no oxide of Hf or Zr could be checked. Other temperatures are nearly unchecked, and the cold values can be much lower still, as Si₃N₄'s was at 100 K.", "at_300_k_w_per_m_k": 0.67, "along_x_y_and_z_at_300_k_w_per_m_k": [0.726, 0.665, 0.618], "by_temperature_w_per_m_k": {"100 K": 0.378, "150 K": 0.498, "200 K": 0.576, "250 K": 0.63, "300 K": 0.67, "400 K": 0.724, "500 K": 0.759, "600 K": 0.781}}, "dielectric_response": {"method": "Perturbation theory in r²SCAN+rVV10 by our DFT code, on a shifted 2×2×2 mesh, with the ions' part from the harmonic modes at Γ. One soft mode can dominate that part in a cell.", "known_error": "These weren't themselves checked against measurements. In 356 oxide cells both constants were a median 2% above those of a method in VASP, whose static constant erred by about 25% against measured oxides. That one was 1.6 to 1.8 times too high for five of nine films with much La or Zr, and only 0.4 to 0.6 of the four highest measured constants, those of Nb₂O₅, SrTa₂O₆, LaLuO₃ and a bismuth borate.", "electronic_dielectric_constant": 2.39, "static_dielectric_constant": 5.17, "mean_born_charges_e": {"B": 2.12, "Ge": 3.26, "La": 3.69, "O": -1.69, "Si": 3.28}}, "run_times": ["r²SCAN+rVV10 relaxation, perturbation theory with a field and Allen–Feldman sums in our DFT code (104 atoms): 551 s on 16 vCPUs (AMD EPYC)."]}